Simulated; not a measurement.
{"formula": "WOCl3", "space_group": "P4_2/mnm", "property": "band gap", "method": {"name": "HSE06, without phonons or spin–orbit coupling", "program": "dft", "known_error": "In our one test on a magnet of a 4d or 5d metal HSE06's gap was about 2 eV wider than the measured one, and in 44 magnetic insulators of 3d metals it missed by 0.7 eV on average."}, "notes": ["Those differ slightly, which adds to the error of any difference between the runs, and can by itself fail a check.", "Spin–orbit coupling, which is left out, may change this gap.", "An atomic sphere holds only a third to three quarters of a 4d or 5d ion's spin.", "The remaining notes are on the crystal's structure and ground state.", "The magnetic orders were compared without spin–orbit coupling, which is strong on W, and can change which is lowest.", "r²SCAN+U+rVV10 can choose the wrong magnetic order, or give one to a crystal that really has none.", "A U can give moments to a compound with one d electron that really has none, as it does the metal SrVO₃, and VO₂, whose ions really pair."], "caution": "The crystal's structure or ground state is in some doubt; see the notes after the results.", "structure": {"cell": {"a": 10.888, "c": 3.736}, "sites": [["W", "4f", 0.1213, 0.1213, 0], ["O", "4g", 0.391, 0.609, 0], ["Cl", "4g", 0.1086, 0.8914, 0], ["Cl", "8i", 0.1122, 0.3306, 0]], "relaxed_in": "r²SCAN+U+rVV10 (U = 3 eV on W)", "starting_structure": "a calculated one from the Materials Project"}, "values": {"band_gap_eV": 0.9, "gap_type": "indirect", "valence_top_at": "A", "conduction_bottom_at": "Γ", "least_direct_gap_eV": 0.95, "least_direct_gap_at": "Γ", "band_gap_with_spin_orbit_eV": null, "sizes_of_the_largest_moments_within_atomic_spheres_μB": {"W": 0.39}}, "ground_state": {"method": "r²SCAN+U+rVV10", "program": "dft", "energy_above_hull_meV_per_atom": 0, "band_gap_eV": 0.97, "band_gap_with_spin_orbit_eV": 0.93, "magnetic_order": "antiferromagnetic", "kind_of_order_is_decided_in_this_method": false}, "notes_on_the_results": {"notes": ["HSE06 with spin–orbit coupling isn't set up here for magnets. The change that the coupling makes in r²SCAN+U+rVV10 would leave a gap of 0.87 eV, but what it does to this partly filled shell there needn't hold in HSE06.", "The remaining notes are on the crystal's structure and ground state.", "The magnetic order is undecided, since the lowest states are too close to rank with confidence.", "The gap depends on the order: in r²SCAN+U+rVV10 and on the same k-points, another state, with a net moment of 1.0 μB per formula unit, has a gap that is 0.38 eV narrower.", "The gap in r²SCAN+U+rVV10 may be too narrow, but a U on Mo or W can also open a gap in a crystal that is really a metal."]}, "run_times": {"this_property": ["HSE06 single point with band energies (20 atoms, 20 k-points, bands at 4 k-points, spin-polarised): 58 s on 16 vCPUs (AMD EPYC).", "PBEsol+U single point, 2 runs (20 atoms, 6 k-points, spin-polarised): 8 to 10 s each on 4 vCPUs (AMD EPYC).", "PBEsol+U search for the lowest filling of the orbitals (20 atoms, 6 k-points, spin-polarised, light settings): 55 s on 4 vCPUs (AMD EPYC).", "HSE06 single point with band energies (20 atoms, 20 k-points, bands at 4 k-points, spin-polarised): 5.3 min on 16 vCPUs (AMD EPYC).", "Together these used 1.7 vCPU-hours."]}}